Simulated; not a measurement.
{"formula": "Fe4OF7", "space_group": "Cmc2_1", "property": "effective masses", "method": {"name": "r²SCAN+U without spin–orbit coupling or phonons, as the bare bands' conductivity masses, averaged over each edge's carriers at 300 K", "program": "The DFT code and BoltzTraP2 26.3.1"}, "notes": ["A carrier's mass is the harmonic mean over directions.", "The distance to the next band is the least at one k-point, among the states within 0.1 eV of the edge.", "A density-of-states mass is that of one band with both spins which would hold as many carriers.", "The moments are held in their order, which a real crystal may have lost at 300 K. Another order, even of nearly the same energy, can halve or double a heavy mass.", "Values are capped at 50 mₑ. A heavier mass is only rough, and the interpolation's noise can make it far too light.", "These masses can depend strongly on the U, and with the same U two codes differed by a quarter in one of our tests. Real carriers in such a crystal may hop as small polarons, which are left out.", "Coordinates of k are in the reciprocal axes of the conventional cell.", "The remaining notes are on the crystal's structure and ground state.", "In our tests on five chlorides and bromides, the gap in r²SCAN with a U was up to 1.5 eV too narrow. We have tested no fluoride, whose gap may be several eV too narrow.", "r²SCAN+U can choose the wrong magnetic order, or give one to a crystal that really has none."], "caution": "Some of these results are doubtful; see the notes after them.", "values": {"electron_mass_mₑ": "over 50", "electron_masses_by_direction_mₑ": {"along a": 42, "along b": "over 50", "along c": "over 50"}, "electron_density_of_states_mass_mₑ": 24, "effective_density_of_conduction_states_at_300_K_per_cm3": 3e+21, "conduction_bottom_at": "zone-boundary point k = (0, 1, 0)", "distance_to_the_next_conduction_band_of_its_spin_eV": 0.0, "distance_to_the_conduction_bottom_of_the_other_spin_eV": 1.76, "hole_mass_mₑ": "over 50", "hole_masses_by_direction_mₑ": {"along a": "over 50", "along c": "over 50", "along b": "over 50"}, "hole_density_of_states_mass_mₑ": 26, "effective_density_of_valence_states_at_300_K_per_cm3": 3.3e+21, "valence_top_at": "zone-boundary point k = (0, 1, 0)", "distance_to_the_next_valence_band_of_its_spin_eV": 0.0, "distance_to_the_valence_top_of_the_other_spin_eV": 0.38}, "structure": {"cell": {"a": 6.366, "b": 13.744, "c": 6.589}, "sites": [["Fe", "4a", 0, 0.1251, 0], ["Fe", "4a", 0, 0.3736, 0.4618], ["Fe", "8b", 0.2383, 0.1246, 0.4605], ["O", "4a", 0, 0.1279, 0.2767], ["F", "4a", 0, 0.1259, 0.6917], ["F", "4a", 0, 0.3774, 0.1559], ["F", "4a", 0, 0.3779, 0.7622], ["F", "8b", 0.2357, 0.2209, 0.9696], ["F", "8b", 0.2386, 0.0305, 0.9707]], "relaxed_in": "r²SCAN+U (U = 2.5 eV on Fe)", "starting_structure": "a calculated one from the Alexandria database"}, "ground_state": {"method": "r²SCAN+U", "program": "dft", "energy_above_hull_meV_per_atom": 29, "magnetic_order": "ferrimagnetic"}, "notes_on_the_results": {"notes": ["Electrons, whose edge lies at the zone-boundary point k = (0, 1, 0): 41.6 mₑ along a, 270 along b and 500 along c, with a harmonic mean of 100. Their density-of-states mass, that of one band with both spins which would hold as many carriers as all their valleys do, is 24.1 mₑ. Two bands of one spin meet at the edge, to within 5 meV. The other spin's edge lies about 1.76 eV higher.", "Holes, whose edge lies at the zone-boundary point k = (0, 1, 0): 51 mₑ along a, 300 along c and 410 along b, with a harmonic mean of 120. Their density-of-states mass, that of one band with both spins which would hold as many carriers as all their valleys do, is 25.7 mₑ. At the edge's own wavevector, the next band of its spin lies 0.03 eV lower. Among the states within 0.1 eV of the edge, that vertical distance falls to zero. The other spin's edge lies about 0.38 eV lower."], "on_the_method": {"known_error": "We have no test on magnets or on bands as narrow as its electrons' and holes', whose masses depend strongly on the functional and the U, and whose real carriers often hop as small polarons."}}, "run_times": {"this_property": ["r²SCAN+U single point with band energies, 5 runs (24 atoms, 144 k-points, spin-polarised): from 38 s (bands at 2 k-points) to 4.1 min (bands at 320 k-points) on 16 vCPUs (AMD EPYC), summing to 8.8 min.", "BoltzTraP2, band interpolation and Boltzmann transport (24 atoms, 12 bands, 42 irreducible k-points): 5 s on 4 vCPUs (AMD EPYC).", "Together these used 2.4 vCPU-hours."]}}